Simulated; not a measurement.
{"formula": "TaF5", "space_group": "C2/m", "property": "refractive index and optical absorption", "method": {"name": "r²SCAN+rVV10 by independent particles, moved to HSE06's gap, without excitons, local fields, phonons or spin–orbit coupling", "program": "dft", "known_error": "In our tests on three crystals of molecules or rare-gas atoms the refractive index was 6 to 9% too high, partly because their relaxed cells are denser than the measured ones."}, "notes": ["The onsets rest on HSE06's gap, which is too narrow in such crystals, and leave out excitons, which lower a real edge and so take back much of that error, or reverse it. In our two tests, that gap lay 0.3 and 0.4 eV above the measured edge of absorption.", "Coordinates of k are in the reciprocal axes of the conventional cell.", "The remaining notes are on the crystal's structure and ground state.", "In a crystal of molecules, the gap in r²SCAN+rVV10 was typically 35 to 45% narrower than by G₀W₀ in our tests."], "values": {"refractive_index_at_long_wavelengths": 1.57, "electronic_permittivity": 2.47, "refractive_index_at_589_nm": 1.58, "refractive_index_at_589_nm_by_polarisation": {"at 28° from a": 1.56, "along b": 1.57, "at 37° from c": 1.62}, "birefringence_at_long_wavelengths": 0.058, "birefringence_at_589_nm": 0.061, "abbe_number": 66, "onset_of_direct_absorption_at_1_per_μm_eV": 8.22, "onset_above_band_gap_eV": 0.39, "onset_of_direct_absorption_at_10_per_μm_eV": 8.54, "direct_absorption_at_589_nm_per_μm": 0, "efficiency_of_an_ideal_solar_cell_0.5_μm_thick_by_direct_absorption_percent": 0.0}, "structure": {"cell": {"a": 9.354, "b": 14.147, "c": 4.857, "beta": 98.85}, "sites": [["Ta", "4g", 0, 0.2057, 0], ["Ta", "4i", 0.2628, 0, 0.7391], ["F", "4i", 0.1266, 0, 0.4163], ["F", "4i", 0.3505, 0, 0.1134], ["F", "8j", 0.1142, 0.1875, 0.3463], ["F", "8j", 0.1232, 0.0962, 0.8794], ["F", "8j", 0.1221, 0.2913, 0.8731], ["F", "8j", 0.1278, 0.4018, 0.359]], "relaxed_in": "r²SCAN+rVV10", "starting_structure": "a measured one from the Crystallography Open Database"}, "ground_state": {"method": "r²SCAN+rVV10", "program": "dft", "energy_above_hull_meV_per_atom": 0, "magnetic_order": "none"}, "notes_on_the_results": {"notes": ["Every transition is moved up by 1.51 eV, which makes the least direct gap 7.83 eV, as in HSE06. That is also its band gap.", "The transition across r²SCAN+rVV10's least direct gap, at the zone-boundary point k = (0, 1, 0), is forbidden or nearly so: its Kane energy 2|p|²/m is under 0.01 eV. The first transition at that point whose mean Kane energy is 1 eV or more lies 0.93 eV higher.", "Direct absorption that is under 1 per μm, but can still matter in a thick piece, begins at the least direct gap of 7.83 eV.", "Some polarisation reaches 1 per μm at 8.15 eV, and at 8.25 eV all of them do, a spread of 0.10 eV. The first polarisation lies at 35° from a and the last nearly perpendicular to the bc plane, 49° apart.", "Up to 15 eV, the mean ε₂, smoothed by 0.1 eV, has peaks of 6.3 at 9.2 eV and 4.2 at 13.7 eV.", "The remaining notes are on the crystal's structure and ground state.", "Its volume ends 7% smaller than in the measured structure from which it began. The calculation leaves out thermal and zero-point expansion."]}, "run_times": {"this_property": ["HSE06 single point with band energies (24 atoms, 16 k-points, bands at 5 k-points): 22 s on 16 vCPUs (AMD EPYC).", "r²SCAN+rVV10 single point with independent-particle optics (24 atoms, 54 k-points, 190 bands, k·p interpolation between the k-points): 35 s on 16 vCPUs (AMD EPYC).", "r²SCAN+rVV10 single point with independent-particle optics (24 atoms, 54 k-points, 1 k-point for the optics, 69 empty bands): 16 s on 16 vCPUs (AMD EPYC).", "Together these used 19 vCPU-minutes."]}}